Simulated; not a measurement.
{"formula": "NbNi2S3", "space_group": "P2_1/m", "property": "electric field gradients and quadrupole couplings", "method": {"name": "r²SCAN+rVV10", "program": "our DFT code", "known_error": "In our tests on 74 crystals, 83 quadrupole couplings of various elements lay typically 10% from the measured ones, and within 25% four times in five, though small ones can be far off."}, "notes": ["The gradients are for atoms at rest. Vzz is the tensor's principal value of largest size. A coupling is the size of eQVzz/h, for the isotope's tabulated quadrupole moment Q (Stone, IAEA, INDC(NDS)-0833, 2021). A site's number counts its element's sites in the structure's order."], "caution": "Some of these results are doubtful; see the notes after them.", "structure": {"cell": {"a": 6.475, "b": 3.483, "c": 9.205, "beta": 100.33}, "sites": [["Ni", "2e", 0.0718, 0.25, 0.4222], ["Ni", "2e", 0.5892, 0.25, 0.0876], ["Nb", "2e", 0.231, 0.25, 0.7058], ["S", "2e", 0.5764, 0.25, 0.84], ["S", "2e", 0.732, 0.25, 0.4964], ["S", "2e", 0.9447, 0.25, 0.1726]], "relaxed_in": "r²SCAN+rVV10", "starting_structure": "a calculated one from the Alexandria database"}, "values": {"sites": {"Ni1": {"Vzz_1e21_V_per_m2": 3.41, "asymmetry": 0.03, "isotope": "61Ni", "quadrupole_coupling_size_MHz": 13.3, "highest_NQR_line_MHz": 6.67}, "Ni2": {"Vzz_1e21_V_per_m2": 3.47, "asymmetry": 0.99, "isotope": "61Ni", "quadrupole_coupling_size_MHz": 13.6, "highest_NQR_line_MHz": 7.83}, "Nb": {"Vzz_1e21_V_per_m2": -5.88, "asymmetry": 0.58, "Vzz_axis": "towards a neighbouring S", "isotope": "93Nb", "quadrupole_coupling_size_MHz": 45.5, "highest_NQR_line_MHz": 7.37}, "S1": {"Vzz_1e21_V_per_m2": -7.17, "asymmetry": 0.55, "isotope": "33S", "quadrupole_coupling_size_MHz": 12.0, "highest_NQR_line_MHz": 6.31}, "S2": {"Vzz_1e21_V_per_m2": -5.08, "asymmetry": 0.46, "isotope": "33S", "quadrupole_coupling_size_MHz": 8.52, "highest_NQR_line_MHz": 4.41}, "S3": {"Vzz_1e21_V_per_m2": 6.03, "asymmetry": 0.71, "isotope": "33S", "quadrupole_coupling_size_MHz": 10.1, "highest_NQR_line_MHz": 5.46}}}, "ground_state": {"method": "r²SCAN+rVV10", "program": "our DFT code", "energy_above_hull_meV_per_atom": 114, "magnetic_order": "none"}, "notes_on_the_results": {"notes": ["By Löwdin's projections, Nb's d orbitals hold 4.18 electrons, and dxy + dx²−y² − (dxz + dyz)/2 − dz² is −0.21, with z along the axis of Vzz. These counts move charge from anions to cations, so they compare only between sites with like neighbours, and to about 0.03 electron. A positive imbalance makes Vzz more positive, but uneven p orbitals, which aren't counted, often outweigh it.", "The gradient at Ni1 and Ni2 is less sure than the known error says. In our repeats of gradients over 0.3 × 10²¹ V/m² that passed our other checks, our DFT code's and VASP's sizes differed by over a quarter at 17 of 48 sites of Ni and 12 of 44 of Ir, against 4% of all others.", "At Ni1, Ni2, S1, S2 and S3, a coarser mesh of k-points may change the gradient by up to a quarter, or by 0.04 × 10²¹ V/m² where it is small.", "Where the asymmetry is near 1, Vzz's sign and axis say little."]}, "run_times": {"this_property": ["Our DFT code, r²SCAN+rVV10 single point with electric field gradients, 2 runs (12 atoms): 15 s (432 k-points) and 29 s (900 k-points) on 16 vCPUs (AMD EPYC).", "Our DFT code, r²SCAN+rVV10 single point (12 atoms, 432 k-points): 21 s on 16 vCPUs (AMD EPYC).", "Together these used 17 vCPU-minutes."]}}